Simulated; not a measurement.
{"formula": "BaAl2Ge2", "space_group": "I4/mmm", "property": "electron–phonon coupling and superconductivity", "method": {"name": "Harmonic phonons and their coupling to the electrons by linear response in r²SCAN, without spin–orbit coupling, and then the isotropic Eliashberg equations, with an assumed μ* of 0.13, the conventional value (arXiv:cond-mat/9604124), which we take at the phonons' root mean square energy", "program": "dft", "known_error": "In our tests on 39 superconductors it gave 0.3 to 5.5 times the measured transition temperature, and typically 1.3 times, on 20 its λ was typically 1.5 times the value inferred from experiment, and a few metals that hardly superconduct, or don't, got transitions of up to 12 K."}, "notes": ["The mesh of phonons stands for a supercell 11 Å wide. The electrons' smearing of 0.4 eV, with which the phonons were calculated, can hide a weak charge-density wave. For the sums over the Fermi surface, the phonons and their coupling were interpolated onto a much denser mesh.", "The anisotropic transition temperature is from equations that let the gap vary over the Fermi surface, and follow the density of states away from the Fermi level.", "A transition temperature of zero means that none was found down to 0.1 K.", "The remaining notes are on the crystal's structure and ground state.", "A real form can lie above another if it is made at high pressure or temperature. DFT can also misrank two forms, as r²SCAN puts rutile above anatase, and hcp Co above bcc."], "structure": {"cell": {"a": 4.146, "c": 13.839}, "sites": [["Ba", "2a", 0, 0, 0], ["Al", "4d", 0, 0.5, 0.25], ["Ge", "4e", 0, 0, 0.3615]], "relaxed_in": "r²SCAN", "starting_structure": "a measured one from the Crystallography Open Database"}, "values": {"electron_phonon_coupling_lambda": 0.35, "lambda_by_the_element_that_moves": {"Ba": 0.07, "Al": 0.09, "Ge": 0.19}, "three_lowest_branches_share_of_lambda_percent": 24, "most_strongly_coupled_share_of_the_zone_that_gives_half_of_lambda_percent": 7, "superconducting_temperature_K": 0.0, "superconducting_temperature_at_other_mu_star_K": {"0.10": 0.22, "0.16": 0}, "superconducting_temperature_anisotropic_K": 0.1, "sommerfeld_coefficient_with_phonon_enhancement_mJ_per_K2_per_mol_of_formula_units": 3.3, "states_of_both_spins_at_fermi_level_per_eV_per_atom": 0.21, "plasma_energy_eV": 2.1, "root_mean_square_fermi_speed_1e6_m_per_s": 0.44, "coupling_weighted_logarithmic_mean_phonon_energy_meV": 13, "coupling_weighted_root_mean_square_phonon_energy_meV": 20, "lambda_times_mean_square_phonon_energy_meV2": 130, "phonon_energy_below_which_half_of_lambda_lies_meV": 14, "highest_phonon_energy_meV": 44}, "ground_state": {"method": "r²SCAN", "program": "dft", "energy_above_hull_meV_per_atom": 11, "magnetic_order": "none"}, "notes_on_the_results": {"notes": ["With an eighth of the points on the mesh for the Fermi surface, λ comes out within 1%. The density of states on the mesh for the Fermi surface is 7% above the converged one, so λ is probably about as much too high. The figure that is given for the states at the Fermi level is the converged one, and not the mesh's. There were 2 runs, in which the phonons' mesh, the k-points and the Fermi surface's mesh stood for supercells of the following widths. At 11, 34 and 90 Å, the Fermi surface wasn't well resolved, and λ was 0.35. The run at 11, 34 and 134 Å gave this result. The phonons' own mesh wasn't refined. The phonons were calculated directly at none of the wavevectors that would double the primitive cell, so an instability there could be missed.", "The remaining notes are on the crystal's structure and ground state.", "The crystal lies 11 meV per atom above another structure of this formula, a measured one (COD 1532737) in space group Pnma."]}, "run_times": {"this_property": ["r²SCAN single point, 2 runs (5 atoms): 5 s (72 k-points) and 20 s (800 k-points) on 4 vCPUs (Intel Xeon).", "r²SCAN relaxation (5 atoms, 400 k-points, 2 steps): 10 s on 4 vCPUs (Intel Xeon).", "r²SCAN DFPT electron–phonon coupling with its ground state, Boltzmann resistivity and Eliashberg equations (5 atoms, 243 k-points, 9-point q-mesh, 4,608-point fine k- and q-mesh): 27 min on 16 vCPUs (Intel Xeon).", "r²SCAN DFPT electron–phonon coupling with its ground state, Boltzmann resistivity and Eliashberg equations (5 atoms, 243 k-points, 9-point q-mesh, 15,552-point fine k- and q-mesh): 17 min on 60 vCPUs (Intel Xeon).", "Together these used 24 vCPU-hours."]}}